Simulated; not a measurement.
{"material": "amorphous Si₈₈Mg₁₂ oxynitride with 59% N", "family": "silicate glasses and oxynitrides", "design": {"base": "Si", "second": "Mg", "second_percent": 12, "third": null, "third_percent": 0, "fourth": null, "fourth_percent": 0, "nitrogen": 59}, "nominal_atomic_percent": {"Mg": 4.89, "N": 34.94, "O": 24.28, "Si": 35.89}, "method": "One cell of this glass, which learned potentials quenched from the melt and DFT then relaxed. One cell's values scatter about the glass's. Springs kept the hot anions from pairing. So fast a quench leaves more disorder than a real glass has, and the composition may really crystallise or unmix. VASP then calculated the cells in r²SCAN+rVV10 at one k-point, without spin. A cell counts as relaxed if no force is over 0.15 eV/Å. A learned potential proposes how the ions follow a strain or a field, and directions in which it slides are pinned. That can leave one cell's modulus a fifth too high. The moduli are Voigt's averages, an upper bound. Neighbours are counted within 1.32 times the cation's usual distance to its three nearest anions, and their means are over the cations. The mean bond length averages each kind of bond's median. The formation energy is from the elements' crystals and molecules, whose runs had their own cutoff and k-meshes, with no correction. The electrons' responses are plain r²SCAN's. The spectrum is of independent electrons on a finer mesh, with the empty bands raised by HSE06's shift. Tauc's line is fitted where α is 30,000 to 200,000 per cm, and no gap is given where it ends well below the cells' lowest transitions. The index is at 633 nm, from ε∞ in a finite field, with that spectrum's dispersion.", "check_against_measurements": {"summary": "Against measurements on dense films and bulk glasses of oxides and oxynitrides, this method's mean error, and its root-mean-square error in a change, were: density 1% low and 5% (45 cases); Young's modulus 18% low and 21% (29 cases); index 1% high and 3% (34 cases); dielectric constant κ 3% low and 37% (76 cases); Tauc gap 13% low and 23% (31 cases, and 1 with no value). Over amorphous materials of all sorts, they were 1% high and 2% for 50 bond lengths, and 1% high and 13% for 53 coordination numbers. No formation energy or thermal conductivity was compared.", "properties": {"density": {"bar": "met", "least_change_taken_as_resolved": "12%"}, "Young's modulus": {"bar": "missed, with an error in a change of 21% (23% among films), against a bar of 11% and 64% for predicting no change", "least_change_taken_as_resolved": "26%"}, "refractive index": {"bar": "missed, with an error in a change of 4.1% among films, against a bar of 3.5% and 19% for predicting no change", "least_change_taken_as_resolved": "7%"}, "dielectric constant κ": {"bar": "missed, with an error in a change of 37% (45% among films), against a bar of 15% and 90% for predicting no change", "least_change_taken_as_resolved": "45%"}, "Tauc gap": {"bar": "missed, with an error in a change of 23%, against a bar of 9% and 39% for predicting no change", "least_change_taken_as_resolved": "26%"}, "mean bond length": {"bar": "missed, with an error in a change of 2.7% among films, against a bar of 2% and 22% for predicting no change", "least_change_taken_as_resolved": "4%"}, "mean coordination number": {"bar": "missed, with an error in a change of 13% (15% among films), against a bar of 10% and 69% for predicting no change", "least_change_taken_as_resolved": "17%"}}}, "atoms_in_the_cell": {"Mg": 5, "N": 34, "O": 24, "Si": 35}, "density_g_per_cm3": 2.923, "youngs_modulus_gpa": 192.021, "mean_coordination": 4.15, "mean_bond_length_angstrom": 1.768, "formation_energy_ev_per_atom": -1.789, "static_dielectric_constant": 7.606, "refractive_index": 1.848, "tauc_gap_ev": 4.868, "bulk_modulus_gpa": 133.071, "shear_modulus_gpa": 76.229, "electronic_dielectric_constant": 3.335, "hse06_gap_between_levels_at_gamma_ev": 4.186, "failures": [], "structure_from_the_learned_potential": {"cubic_cell_side_angstrom": 10.379, "positions_angstrom": {"Mg": [[8.212, 4.087, 7.371], [0.313, 3.076, 5.957], [10.279, 5.195, 8.967], [10.006, 0.325, 0.947], [5.633, 3.385, 9.577]], "N": [[7.738, 0.104, 5.233], [0.132, 9.891, 4.458], [4.503, 3.624, 5.129], [10.176, 7.411, 5.659], [5.317, 10.09, 4.587], [8.746, 0.927, 8.375], [0.492, 1.671, 9.873], [3.734, 0.856, 3.162], [6.433, 0.599, 1.913], [8.119, 5.023, 4.737], [6.696, 7.543, 1.34], [7.215, 7.769, 4.184], [1.973, 3.326, 4.265], [2.459, 8.35, 9.655], [4.093, 7.915, 2.708], [5.958, 5.23, 3.515], [9.18, 8.951, 2.131], [9.114, 2.146, 5.341], [2.625, 8.796, 4.853], [2.288, 3.913, 6.624], [3.104, 5.947, 4.461], [7.799, 3.453, 1.938], [6.66, 2.283, 3.881], [1.969, 2.444, 1.62], [4.735, 4.141, 7.962], [1.177, 7.553, 3.111], [6.041, 1.387, 9.647], [4.812, 9.377, 0.248], [9.223, 6.383, 2.84], [6.017, 5.822, 6.242], [7.762, 3.408, 9.296], [3.036, 1.022, 5.801], [1.297, 10.107, 1.967], [4.567, 6.718, 0.11]], "O": [[2.975, 0.784, 0.303], [0.942, 1.456, 7.236], [3.203, 0.151, 8.331], [9.09, 1.134, 2.927], [9.384, 5.079, 0.261], [0.376, 7.152, 8.433], [6.212, 8.451, 6.563], [10.112, 9.316, 9.722], [6.753, 3.011, 6.478], [7.442, 9.537, 9.891], [0.365, 5.048, 5.051], [2.771, 3.151, 9.346], [1.263, 9.371, 6.942], [10.047, 3.445, 7.855], [0.562, 7.018, 0.564], [1.172, 4.988, 2.193], [6.652, 6.896, 8.77], [4.239, 7.298, 7.843], [6.579, 5.026, 0.308], [2.518, 5.638, 8.845], [8.717, 8.586, 7.666], [8.414, 1.396, 0.576], [8.931, 5.842, 7.494], [3.724, 4.227, 2.47]], "Si": [[9.539, 6.068, 4.528], [7.453, 1.868, 5.404], [3.462, 6.967, 9.243], [6.174, 0.025, 0.246], [3.083, 2.711, 5.443], [1.986, 4.874, 5.162], [8.058, 7.763, 2.504], [9.25, 0.63, 4.516], [7.789, 1.711, 2.11], [3.602, 10.201, 4.619], [6.654, 9.157, 5.136], [5.464, 4.152, 6.468], [8.693, 9.656, 8.866], [4.353, 4.833, 3.836], [9.582, 7.273, 7.257], [6.784, 6.165, 4.71], [0.385, 6.419, 2.063], [2.491, 0.836, 2.013], [0.316, 9.102, 2.872], [0.93, 8.776, 5.443], [0.786, 8.055, 9.746], [8.056, 4.237, 0.389], [5.502, 0.888, 3.303], [3.087, 4.237, 8.15], [2.149, 3.762, 2.592], [4.92, 7.946, 1.336], [3.392, 9.794, 9.787], [7.681, 1.759, 9.476], [2.143, 0.358, 7.127], [5.791, 7.119, 7.387], [7.203, 4.009, 3.44], [6.271, 6.571, 10.336], [2.833, 7.543, 3.656], [10.204, 1.883, 8.394], [1.954, 2.175, 10.333]]}}, "structure_relaxed_by_dft": {"cubic_cell_side_angstrom": 10.372, "positions_angstrom": {"Mg": [[8.208, 4.08, 7.361], [0.327, 3.074, 5.955], [10.254, 5.192, 8.95], [9.989, 0.335, 0.958], [5.636, 3.39, 9.571]], "N": [[7.747, 0.108, 5.239], [0.151, 9.887, 4.448], [4.509, 3.619, 5.119], [10.168, 7.413, 5.66], [5.322, 10.08, 4.585], [8.734, 0.926, 8.361], [0.488, 1.658, 9.862], [3.731, 0.841, 3.156], [6.428, 0.605, 1.911], [8.117, 5.023, 4.73], [6.688, 7.528, 1.341], [7.216, 7.768, 4.189], [1.972, 3.322, 4.266], [2.455, 8.359, 9.646], [4.115, 7.913, 2.736], [5.955, 5.228, 3.514], [9.178, 8.934, 2.126], [9.121, 2.149, 5.325], [2.622, 8.78, 4.855], [2.29, 3.905, 6.622], [3.106, 5.937, 4.452], [7.812, 3.46, 1.942], [6.667, 2.279, 3.864], [1.944, 2.43, 1.626], [4.729, 4.127, 7.955], [1.184, 7.534, 3.102], [6.029, 1.39, 9.634], [4.798, 9.377, 0.263], [9.222, 6.38, 2.845], [6.011, 5.82, 6.242], [7.765, 3.414, 9.287], [3.036, 1.012, 5.789], [1.301, 10.078, 1.94], [4.554, 6.718, 0.117]], "O": [[2.974, 0.797, 0.304], [0.946, 1.461, 7.223], [3.205, 0.169, 8.33], [9.095, 1.122, 2.911], [9.356, 5.119, 0.259], [0.37, 7.148, 8.428], [6.215, 8.452, 6.565], [10.089, 9.306, 9.725], [6.749, 2.994, 6.478], [7.418, 9.528, 9.878], [0.368, 5.051, 5.067], [2.752, 3.172, 9.358], [1.263, 9.367, 6.951], [10.044, 3.446, 7.848], [0.585, 7.009, 0.559], [1.167, 4.975, 2.182], [6.645, 6.876, 8.769], [4.239, 7.309, 7.839], [6.553, 5.007, 0.315], [2.516, 5.644, 8.832], [8.7, 8.576, 7.667], [8.398, 1.402, 0.572], [8.914, 5.838, 7.48], [3.718, 4.203, 2.463]], "Si": [[9.534, 6.068, 4.537], [7.46, 1.87, 5.396], [3.453, 6.973, 9.235], [6.16, 0.031, 0.243], [3.092, 2.701, 5.436], [1.985, 4.868, 5.159], [8.053, 7.749, 2.504], [9.26, 0.628, 4.509], [7.781, 1.718, 2.117], [3.608, 10.178, 4.615], [6.66, 9.157, 5.141], [5.457, 4.147, 6.461], [8.675, 9.652, 8.862], [4.351, 4.829, 3.824], [9.569, 7.27, 7.253], [6.777, 6.164, 4.711], [0.382, 6.407, 2.054], [2.483, 0.828, 2.011], [0.326, 9.084, 2.862], [0.933, 8.77, 5.449], [0.785, 8.056, 9.739], [8.048, 4.24, 0.388], [5.498, 0.888, 3.302], [3.083, 4.236, 8.146], [2.138, 3.748, 2.59], [4.915, 7.942, 1.343], [3.393, 9.799, 9.782], [7.669, 1.762, 9.464], [2.149, 0.361, 7.118], [5.791, 7.116, 7.383], [7.211, 4.019, 3.443], [6.255, 6.554, 10.336], [2.837, 7.529, 3.658], [10.196, 1.878, 8.383], [1.942, 2.179, 10.329]]}}, "run_times": ["melt and quench on the learned potential PET-MAD-S 1.6 (with VASP's single points, to correct its pressure), 6 runs (98 to 103 atoms): 2,980 to 4,328 s each on 4 vCPUs (AMD EPYC, Intel Xeon).", "r²SCAN+rVV10 relaxation in VASP, 6 runs (98 to 103 atoms): 221 to 619 s each on 16 vCPUs (AMD EPYC, Intel Xeon).", "r²SCAN response to a field in VASP, 4 runs (98 to 103 atoms): 415 to 749 s each on 16 vCPUs (Intel Xeon).", "r²SCAN+rVV10 force constants in VASP, 4 runs (98 to 103 atoms): 445 to 876 s each on 16 vCPUs (AMD EPYC, Intel Xeon).", "r²SCAN+rVV10 elastic constants in VASP, 6 runs (98 to 103 atoms): 474 to 815 s each on 16 vCPUs (AMD EPYC, Intel Xeon).", "HSE06 levels in VASP, 4 runs (98 to 103 atoms): 74 to 112 s each on 16 vCPUs (Intel Xeon).", "r²SCAN optical spectrum in VASP, 4 runs (98 to 103 atoms): 313 to 583 s each on 16 vCPUs (AMD EPYC, Intel Xeon)."]}